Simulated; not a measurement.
{"formula": "HfRhPtAu", "space_group": "I-4m2", "property": "optical response and colour of a metal", "method": {"name": "r²SCAN", "program": "dft", "known_error": "In our tests on 21 metals, its reflectance near 633 nm missed the measured one by 4 percentage points in the median, but by 19 to 28 in copper, TiN and AuAl₂, and in an earlier test by 38 in VN."}, "notes": ["The spectrum is that of independent particles, without local fields or spin–orbit coupling. The free electrons' damping isn't calculated, but taken as 0.1 eV. The transitions between bands are smeared by 0.1 eV, and their lifetimes, which would smooth peaks and dips, are left out.", "A reflectance is a flat surface's at normal incidence, and the colour is that of its mirror reflection in daylight. They and ε are means over polarisations. The film is free-standing and has that mean ε, and the sunlight is AM1.5G. The sphere is far smaller than the wavelength, and a value for a range is a mean over photon energy. The dip is the lowest clear local minimum from 390 to 750 nm, and its place is only rough.", "r²SCAN puts the filled d bands of Au too high, so any transitions from them begin too low, in a true metal by some tenths of an eV.", "The lowest plasmon is taken as the first energy at which ε₁ rises through zero with an ε₂ under 2, or under 5 if that zero is sharp. The strongest peak of energy loss can lie far higher. Over 8 eV ε₁ often grazes zero, so the plasmon can be many eV wide, and another zero could have counted. Its energy hasn't been tested against measurement."], "values": {"unscreened_plasma_energy_of_free_electrons_eV": 4.76, "least_unscreened_plasma_energy_over_polarisations_eV": 4.3, "polarisation_of_plasmon_and_onset": "along c", "lowest_plasmon_eV": 20.91, "interband_onset_eV": null, "reflectance_percent": {"450 nm": 56, "550 nm": 47, "633 nm": 52, "650 nm": 53}, "permittivity_at_633_nm": {"ε1": 4.5, "ε2": 19}, "dip_in_reflectance": {"wavelength_nm": 560, "reflectance_percent": 46}, "interband_ε2": {"0.5 eV": 13, "0.75 eV": 21, "1 eV": 31, "1.25 eV": 30, "1.5 eV": 24, "2 eV": 18, "3 eV": 15, "5 eV": 13}, "colour_CIELAB": {"L*": 75, "a*": 3, "b*": -6, "C*": 7}, "sunlight_absorbed_by_an_opaque_piece_percent": 45, "daylight_through_a_10_nm_film_percent": 23, "width_of_hyperbolic_range_eV": 0.0, "absorption_of_a_small_sphere_in_water_um2_per_um3": {"400 to 700 nm": 12, "700 to 1350 nm": 4.3}, "mean_interband_ε2_from_800_to_2500_nm": 25}, "structure": {"cell": {"a": 4.106, "c": 7.762}, "sites": [["Hf", "2a", 0, 0, 0], ["Rh", "2c", 0, 0.5, 0.25], ["Pt", "2d", 0, 0.5, 0.75], ["Au", "2b", 0, 0, 0.5]], "relaxed_in": "r²SCAN", "starting_structure": "a calculated one from the Alexandria database"}, "ground_state": {"method": "r²SCAN", "program": "dft", "energy_above_hull_meV_per_atom": 53, "magnetic_order": "none"}, "notes_on_the_results": {"notes": ["The free electrons' plasma energy is 4.76 eV (4.3 across c and 5.6 along c). The plasmon is given for light polarised along c, where the crystal conducts best. That polarisation's ε₁ first rises through zero at 0.74 eV, but with an ε₂ of 39 that is too damped to count as a plasmon. The lowest zero that is sharp, or has little loss, is the plasmon at 20.91 eV.", "Up to 8 eV, the mean ε₂ of the transitions between bands has local peaks of 31 at 1.1 eV, 25 at 2.6 eV and 18 at 4.5 eV. For light polarised along c, the ε₂ of the transitions between bands is already over 1 at 0.3 eV, the lowest energy that is looked at, so no onset is given. A clear window, in which it stays under 1 just above the plasmon, is looked for only where the plasmon lies under 5 eV.", "At 633 nm, by axis, ε is 9.4 + 20i across c and −5.3 + 16i along c. Depending on the polarisation, it reflects 49% across c and 58% along c, a contrast of 8 points by the unrounded values.", "Between 0.5 and 5 eV, a small sphere of it in water absorbs with its most prominent peak at 4.12 eV, where its cross-section for each volume is 30 μm² per μm³ and ε is 2.5 + 12i for the polarisation that absorbs most. By 5 eV that cross-section has risen further, to 41. The sphere's plasmon needs ε₁ near −3.5 and a small ε₂.", "From 1.01 eV to 2.10 eV, ε₁ is negative for one polarisation and positive for another, and that is the widest of several such stretches. But to count as hyperbolic it has to be larger in size than ε₂ in both, and no such range is 0.05 eV wide. Within that stretch it comes nearest at 1.48 eV, where ε is 12 + 22i across c and −15 + 31i along c."]}, "run_times": {"this_property": ["r²SCAN single point with independent-particle optics (4 atoms, 972 k-points, 486-point k-mesh for the optics, 77 bands, k·p interpolation between the k-points): 45 s on 4 vCPUs (AMD EPYC)."]}}